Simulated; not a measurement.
{"formula": "GdNiB5O10", "space_group": "P2_1/c", "property": "a calculation that gave no result", "of": {"calculation": "magnetocrystalline anisotropy", "settings": {"functional": "r2SCAN", "self-consistent": true}}, "method": {"name": "magnetocrystalline anisotropy, for the crystal as relaxed in r²SCAN+U (U = 2.4 eV on Ni)", "program": "dft"}, "notes": ["The remaining notes are on the crystal's structure and ground state.", "In our tests on oxides, the gap in r²SCAN with a U missed measured ones by 0.5 eV on average, and was about as often too wide as too narrow.", "r²SCAN+U can choose the wrong magnetic order, or give one to a crystal that really has none."], "caution": "The crystal's structure or ground state is in some doubt; see the notes after the results.", "structure": {"cell": {"a": 8.533, "b": 7.564, "c": 12.307, "beta": 129.98}, "sites": [["Gd", "4e", 0.0556, 0.1794, 0.2375], ["Ni", "4e", 0.4712, 0.5897, 0.8713], ["B", "4e", 0.0866, 0.6759, 0.6048], ["B", "4e", 0.1556, 0.6017, 0.994], ["B", "4e", 0.2794, 0.0337, 0.0567], ["B", "4e", 0.3413, 0.575, 0.255], ["B", "4e", 0.4767, 0.1881, 0.9107], ["O", "4e", 0.0272, 0.7284, 0.9813], ["O", "4e", 0.0958, 0.1082, 0.9205], ["O", "4e", 0.1187, 0.5562, 0.8743], ["O", "4e", 0.1913, 0.7044, 0.2273], ["O", "4e", 0.2344, 0.5288, 0.6496], ["O", "4e", 0.3143, 0.0925, 0.8], ["O", "4e", 0.3134, 0.5346, 0.1242], ["O", "4e", 0.3299, 0.6236, 0.51], ["O", "4e", 0.4217, 0.1509, 0.4292], ["O", "4e", 0.4558, 0.1518, 0.1385]], "relaxed_in": "r²SCAN+U (U = 2.4 eV on Ni)", "starting_structure": "a measured one from the Crystallography Open Database"}, "ground_state": {"method": "r²SCAN+U", "program": "dft", "energy_above_hull_meV_per_atom": 0, "magnetic_order": "ferrimagnetic", "kind_of_order_is_decided_in_this_method": false}, "notes_on_the_results": {"notes": ["The anisotropy is not settled, since the spins' response to spin–orbit coupling comes out unstable. An unstable response may be the method's fault, or the calculated collinear order may be no minimum.", "The remaining notes are on the crystal's structure and ground state.", "The magnetic order is undecided, since the lowest states are too close to rank with confidence."]}, "run_times": {"this_calculation": ["r²SCAN single point with force-theorem magnetic anisotropy, stopped by an error, 3 runs (68 atoms, 3×3×3 k-mesh, spin-polarised): 3.3 to 6.2 min each on 16 vCPUs (AMD EPYC), summing to 13 min."]}}